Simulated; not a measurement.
{"formula": "Sr2CaTeO6", "space_group": "R-3", "property": "orbital make-up of the electronic states", "method": {"name": "r²SCAN, with Löwdin's projections of the states", "program": "our DFT code", "known_error": "In our tests on 61 crystals, our DFT code and VASP agreed within 0.05 eV on a centre and 1 point on a share nine times in ten, but another choice of orbitals often changes a share by 10 to 60% of itself, and typically moves a centre by 0.1 eV, or by 0.3 for an early metal's d and 0.7 for a metal's p."}, "notes": ["Our DFT code projects the states on free atoms' orbitals, made orthogonal by Löwdin's method, and our own script averages over energy, so counts and shares are approximate.", "A shell's centre is the mean energy of the middle 80% of its filled states, over all its element's atoms, and its marks are the means around their 10% and 90% points. Its count includes its share of the bonds, so a formally empty shell has one too.", "What a shell has below the lowest energy that is counted, as in the 2s bands of N, O and F, is left out, so its count can be short.", "Energies are from the valence-band top, and states are counted down to −12 eV, or −17 for Te 5s. A shell may have gaps between its marks, so its centre is a mean and needn't be a level. Weight in a distant band can pull a mark far out, and the centre too.", "The shares of the highest filled and the lowest empty state are means over any states that are degenerate with them. Those within 0.3 eV can differ, since a flatter band nearby can outweigh that state.", "The empty d shells of Sr and Ca are projected on for the shares, and not for the counts.", "The d shells of Sr and Ca are wide enough to take in part of the neighbours' states, so their weight in the filled states can be too high.", "These states are calculated without spin–orbit coupling, which would split Te 5p.", "The remaining notes are on the crystal's structure and ground state.", "The gap in r²SCAN is typically 20 to 30% too narrow, by our tests."], "caution": "Some of these results are doubtful; see the notes after them.", "values": {"filled_shells": {"Te 5s": {"electrons_per_atom": 0.6, "centre_eV": -8.52, "lower_mark_eV": -9.1, "upper_mark_eV": -8.4}, "Te 5p": {"electrons_per_atom": 1.2, "centre_eV": -4.65, "lower_mark_eV": -4.9, "upper_mark_eV": -4.4}, "O 2p": {"electrons_per_atom": 5.2, "centre_eV": -1.71, "lower_mark_eV": -4.5, "upper_mark_eV": -0.3}}, "shares_within_0.3_eV_of_the_valence_band_top_percent": {"O 2p": 95, "Sr 4d": 3, "the rest": 1}, "shares_within_0.3_eV_of_the_conduction_band_bottom_percent": {"O 2p": 31, "Te 5s": 22, "Sr 4d": 1, "the rest": 47}, "shares_of_the_highest_filled_state_percent": {"O 2p": 96, "Sr 4d": 2, "the rest": 1}, "shares_of_the_lowest_empty_state_percent": {"O 2p": 27, "Te 5s": 20, "the rest": 53}}, "structure": {"cell": {"a": 5.869, "c": 14.03}, "sites": [["Sr", "6c", 0, 0, 0.2542], ["Ca", "3a", 0, 0, 0], ["Te", "3b", 0, 0, 0.5], ["O", "18f", 0.0339, 0.4475, 0.2457]], "relaxed_in": "r²SCAN", "starting_structure": "a calculated one from the Open Quantum Materials Database"}, "ground_state": {"method": "r²SCAN", "program": "our DFT code", "energy_above_hull_meV_per_atom": 7, "magnetic_order": "none"}, "notes_on_the_results": {"notes": ["The rest of the states lies in shells that aren't named, such as most elements' outer s, or in no orbital, as between the atoms. At the conduction-band bottom it is so large that the named shells are a poor description. Most metals' empty p shells aren't projected on, so their neighbours' counts and shares take in part of that weight.", "The remaining notes are on the crystal's structure and ground state.", "The crystal lies 7 meV per atom above another structure of this formula, a measured one (COD 1536761) in space group P2_1/c."]}, "run_times": {"this_property": ["Our DFT code, r²SCAN single point with density of states, 2 runs (10 atoms, 6×6×6 k-mesh, 12×12×12 k-mesh for the density of states): 16 to 19 s each on 16 vCPUs (AMD EPYC).", "Of these, the runs added for the analysis of the shells (methods run: r²SCAN) used 5.1 vCPU-minutes.", "Of these, the runs added for the analysis of the band edges (methods run: r²SCAN) used 4.3 vCPU-minutes.", "A calculation may also rest on runs that weren't added for it."]}}